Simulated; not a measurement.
{"formula": "La3Al5S12", "space_group": "Ia-3d", "property": "lattice thermal conductivity", "of": {"temperature_K": 600}, "method": {"name": "the phonons' Boltzmann equation with three-phonon, four-phonon and isotope scattering, and wave-like tunnelling between branches, on forces from r²SCAN", "program": "The DFT code, phono3py 4.13 and FourPhonon 1.3, with our own scripts for the force constants", "known_error": "In our test of r²SCAN near 300 K on 44 crystals that are bonded in three dimensions, it lay typically 13% above single crystals' measured values and 50% above polycrystals', and one in ten was off by a factor of 2."}, "notes": ["The crystal is taken as perfectly ordered, and any mixing of its elements on one kind of site, as in a solid solution, would usually lower the conductivity, and greatly if their masses differ widely.", "The conductivity is a mean over directions, for the perfect lattice as it is at 0 K, whether or not that survives to this temperature.", "The force constants were fitted to the forces in 18 randomly displaced supercells, with Born charges found by perturbation theory with r²SCAN.", "The strongest bonds set the cubic forces' share, which says little of a loosely held atom.", "The carriers' medians are weighted by the heat that each mode carries, and that of the free path needn't be the product of the other two. These medians follow whichever modes still carry the heat, so more scattering can raise them.", "Branches are counted from the lowest at each wavevector.", "The phonons' mesh has 125 wavevectors, and a listed mode's share of the heat is that of all its equivalent wavevectors together. The modes nearest Γ also stand for the longer waves that the mesh misses, so their shares, and those of the lowest frequencies, depend on the mesh.", "Tunnelling between branches is in the conductivity, and is left out of the shares of the heat and of the medians.", "Wavevectors q are in the reciprocal axes of the conventional cell.", "The remaining notes are on the crystal's structure and ground state.", "The gap in r²SCAN is typically 20 to 30% too narrow, by our tests."], "values": {"conductivity_W_per_m_K": 1.9, "isotopically_pure_conductivity_W_per_m_K": 2.1, "conductivity_in_100_nm_grains_W_per_m_K": 1.4, "frequency_below_which_heat_is_carried_in_100_nm_grains_cm-1": {"50%": 42, "90%": 169}, "percent_of_heat_by_the_lowest_three_branches_in_100_nm_grains": 65, "lattice_thermal_diffusivity_mm2_per_s": 1.0, "isochoric_heat_capacity_MJ_per_m3_K": 1.83, "heat_carriers": {"median_free_path_nm": 46, "median_speed_km_per_s": 3.0, "median_lifetime_ps": 13, "percent_of_heat_capacity_that_carries_half_the_heat": 0.25}, "frequency_below_which_heat_is_carried_cm-1": {"50%": 37, "90%": 102}, "percent_of_heat_by_frequency_cm-1": {"0 to 20": 10, "20 to 40": 50, "40 to 60": 20, "60 to 80": 8, "80 to 100": 2, "100 to 120": 1, "120 to 140": 1, "140 to 160": 1, "160 to 180": 1, "180 to 200": 1, "over 200": 5}, "percent_of_heat_by_branch": {"1": 25, "2": 38, "3": 15, "4": 1, "5": 2, "6": 2, "7 to 240": 18}, "modes_that_carry_the_most_heat": [{"branch": 2, "at": "q = (1/5, 1/5, 0)", "equivalent_wavevectors": 12, "frequency_cm-1": 21, "speed_km_per_s": 3.3, "lifetime_ps": 56, "percent_of_heat": 19.2}, {"branch": 3, "at": "q = (1/5, 1/5, 0)", "equivalent_wavevectors": 12, "frequency_cm-1": 37, "speed_km_per_s": 5.7, "lifetime_ps": 9.7, "percent_of_heat": 10.1}, {"branch": 1, "at": "q = (1/5, 1/5, 0)", "equivalent_wavevectors": 12, "frequency_cm-1": 19, "speed_km_per_s": 3.0, "lifetime_ps": 34, "percent_of_heat": 9.6}, {"branch": 2, "at": "q = (2/5, 1/5, 1/5)", "equivalent_wavevectors": 24, "frequency_cm-1": 34, "speed_km_per_s": 3.0, "lifetime_ps": 16, "percent_of_heat": 6.7}, {"branch": 1, "at": "q = (2/5, 1/5, 1/5)", "equivalent_wavevectors": 24, "frequency_cm-1": 33, "speed_km_per_s": 2.9, "lifetime_ps": 14, "percent_of_heat": 5.3}, {"branch": 2, "at": "q = (3/5, 1/5, 0)", "equivalent_wavevectors": 24, "frequency_cm-1": 44, "speed_km_per_s": 2.7, "lifetime_ps": 12, "percent_of_heat": 3.8}, {"branch": 1, "at": "q = (2/5, 0, 0)", "equivalent_wavevectors": 6, "frequency_cm-1": 29, "speed_km_per_s": 3.1, "lifetime_ps": 29, "percent_of_heat": 3.8}, {"branch": 2, "at": "q = (2/5, 0, 0)", "equivalent_wavevectors": 6, "frequency_cm-1": 29, "speed_km_per_s": 3.1, "lifetime_ps": 29, "percent_of_heat": 3.8}], "heat_capacity_weighted_anharmonic_linewidth_percent_of_frequency": 3.3, "cubic_forces_at_classical_thermal_displacements_percent_of_harmonic": 25, "four_phonon_percent_of_heat_carrying_phonons_scattering": 5, "tunnelling_percent_of_conductivity": 33}, "structure": {"cell": {"a": 15.182}, "sites": [["La", "24c", 0.125, 0, 0.25], ["Al", "16a", 0, 0, 0], ["Al", "24d", 0.375, 0, 0.25], ["S", "96h", 0.0315, 0.0538, 0.6475]], "relaxed_in": "r²SCAN", "starting_structure": "a calculated one from the Open Quantum Materials Database"}, "ground_state": {"method": "r²SCAN", "program": "dft", "energy_above_hull_meV_per_atom": 0, "magnetic_order": "none"}, "notes_on_the_results": {"notes": ["The conductivity would be 4% higher without four-phonon scattering, and unchanged in the relaxation-time approximation.", "Our own correction for the longest sound waves, which phono3py's mesh samples poorly, gives 14% of the conductivity.", "The grains' walls are taken to scatter every phonon. The conductivity in grains includes 0.63 W/(m K) of tunnelling, which was calculated again with the walls' scattering added to the modes' widths.", "Tunnelling isn't calculated again for the mean values without four-phonon scattering and with one isotope of each element, but is held at 0.63 W/(m K).", "By the fitted force constants, the lowest optical mode at Γ is 62 cm⁻¹, with 72% of its kinetic energy on La and 23% on S; and the lowest mode of the waves that double the cell, at N, is 45 cm⁻¹, moving the atoms mostly across the wavevector, with 55% of its kinetic energy on La, 35% on S and 11% on Al. A mode can be low because its atoms are heavy, so these shares needn't show which atom is held most loosely.", "A separate calculation of its harmonic spectrum, by frozen waves, found no imaginary mode at its own wavevectors."]}, "run_times": {"this_property": ["Drawing of randomly displaced supercells: 5 s on 4 vCPUs (AMD EPYC).", "r²SCAN single point, 22 runs: from 56 s (240 atoms, 2 k-points) to 7.5 min (400 atoms, 4 k-points) on 16 vCPUs, summing to 66 min.", "r²SCAN DFPT permittivity and Born charges with their ground state (80 atoms, 2×2×2 k-mesh, further k-points of its own for the field's response): 65 s on 16 vCPUs (Intel Xeon).", "phono3py and FourPhonon, phonon Boltzmann transport with three-phonon scattering and randomly sampled four-phonon processes, after a fit of force constants to given forces (80 atoms, 125 three-phonon q-points): 13 min on 16 vCPUs (AMD EPYC).", "Together these used 21 vCPU-hours."]}}